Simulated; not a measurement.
{"step": "NiCp(NO)* → Ni(cyclo[CCHCHCHCH])(NO)* + H*", "covered_by": "H*, 9 in the cell, or 7.8 a nm²", "abbreviations": {"Cp": "cyclopentadienyl, C5H5"}, "face": "NiSi₂(111)", "about": "Part of a network of reactions for the thermal atomic layer deposition of NiSi2 on itself. The slab was cut from the crystal at rev-vdW-DF2's lattice (a = 5.437 Å), and is 10.9 Å thick, with its lowest 50% of atoms held and Si outermost. In rev-vdW-DF2 it had the lowest surface energy of 18 endings of 9 low-index faces that aren't polar, each in its smallest cell, at chemical potentials midway between those of the film's equilibria with its two neighbouring solids. In rev-vdW-DF2's tests of this slab with Cl, CO and an adatom, a finer k-mesh than the energies' moved an energy of adsorption by up to 0.02 eV (2.5%), a wider cell (where the site was the same) by 0.009 eV (1.1%), and more held layers by 0.01 eV (1.2%), where the percentages are of those energies' mean size.", "method": "Plane-wave PAW DFT in our DFT code. rev-vdW-DF2 made the structures and vibrations, from starts that learned potentials proposed, and r²SCAN+rVV10, optB88-vdW and RPBE are single points on those structures. optB88-vdW is close kin to rev-vdW-DF2, so their agreement shows little. RPBE has no dispersion, so it binds large fragments too weakly, to the slab and to each other. A star marks what is adsorbed. Energies are electronic, with no zero-point energy unless they say so. PET-MAD ran with D3 dispersion. The slab is Ni36Si72, with its lowest 54 atoms held, in a cell of 1.15 nm² by 30 Å, with a dipole correction. Its k-mesh is 2×2 shifted for structures and 3×3 shifted for energies, which are extrapolated from a Gaussian smearing of 0.2 eV. Each energy had a search for lower electronic states. rev-vdW-DF2's also tested for a magnet, and the other methods have spin only where it found one. In a bond or a structure the slab's atoms are marked (s) and the layer's (l), and z is from the slab's highest atom under the layer alone. Atoms count as bonded within 1.22 times the sum of their covalent radii plus 0.1 Å, and hollows of different stacking aren't told apart. Wavenumbers are with the slab held still, so by the reduced mass the stretch of a bond to one of its atoms is too low, by up to about half where that atom is much the lighter. The layer is held still too, so the stretch of a heavy atom's bond to one of its light atoms can be several times too low. The layer's copies are spectators, and whatever the equation names is added to them. Every structure has that same count, which stay whole on the slab but are arranged anew, and its energy is taken against the layer alone, as its own search arranged it, which needn't be the lowest way. What is added can squeeze the spectators into the rest of a small cell, which can cost more than on a wide face at this coverage. Only a metal atom that is added, bare or in a complex, may bond to spectators, and not if one of its ligands is their like. Any other bond to one counts as another species, and so as another step. Whether such a layer would form, or last at a process's temperature, isn't tested here. Each reactant and product is at its lowest found, in a cell of its own with the whole layer. But NiCp(NO)* was sought by landing the free molecule, so a lower form may lie behind a barrier. A path may pass through such a form, and the values still count from the given one.", "the_layer_alone_in_rev-vdW-DF2": {"copies_by_their_bonds": {"H to 1 Si": 9}}, "search": "The learned potential PET-MAD began 18 scans and 40 guesses with the bonds half made, tried tops in 112 further arrangements of the spectators, and refined the lowest. DFT tried 2 of its lowest paths, and a lower one may exist. Moves between sites, of the spectators too, are taken to be faster than the step.", "known_errors": ["Against 15 barriers of small molecules on Ru, Rh, Ir and NiAl, derived from measurements (three are those of functionals that match molecular beams, one of them RPBE), the mean absolute error was 0.41 eV (46% of the mean size) in rev-vdW-DF2, 0.50 (55%) in r²SCAN+rVV10, 0.35 (39%) in optB88-vdW and 0.16 (18%) in RPBE. On average rev-vdW-DF2 put the 7 from the gas 0.56 eV (77%) too low, the 5 splittings on the surface 0.29 eV (31%) too low and the 3 recombinations 0.28 eV (22%) too high. In rev-vdW-DF2, 29 differences between them of over 0.2 eV (0.87 on average) were 58% off, and 86% had the right sign. So rev-vdW-DF2 missed our pass mark (0.2 eV and 25%, with differences under 50% off and 85% right in sign). RPBE met it. Trends between faces are barely tested. No measured case had a halogen, a precursor or a large ligand, or was on Mo or a silicide.", "In all 26 whole reactions that were checked against tabulated enthalpies (of metal halides, carbonyls and RuO₄), all four methods put the way from the gaseous precursor to the film too far uphill, by a mean 1.6 to 1.9 eV a molecule (47% to 57% of the mean size). Their spread doesn't show this error, and how it's shared among the steps is unknown.", "That check is of clean faces. Among spectators only two values were checked, water's binding among O on Ru and CO's barrier to burning among O on Rh (with 0.44 of a layer, against the measured 0.5), and the mean absolute error was 0.18 eV (20% of the mean size) in rev-vdW-DF2, 0.33 (37%) in r²SCAN+rVV10, 0.18 (21%) in optB88-vdW and 0.27 (30%) in RPBE. These are too few for a pass.", "A lower arrangement may exist. A fragment that is no step's reactant has seldom had such a start.", "Of 161 random states and tops on covered faces, a search twice as long from another seed found one lower by over 0.1 eV for 29 (18%), by 1.12 eV at most, and only a higher one for 25. It found one for 1 of the 2 that had none.", "In 14 random cases with no spin in the narrower cells, VASP's r²SCAN+rVV10 gave the saddles' heights over their two ends within 0.008 eV of this program's on average (1.0% of their mean size), and 0.04 eV at worst."], "outcome": "The top is a saddle that was converged on DFT's forces, with a negative curvature along its mode. DFT relaxations from its two sides gave the structures before and after it. Those could stop at 0.05 eV/Å, so either may be a shelf and no true minimum.", "top_above_the_reactants_eV": {"covered": {"rev-vdW-DF2": 1.5, "r²SCAN+rVV10": 1.67, "optB88-vdW": 1.56, "RPBE": 1.64, "range": "0.17 eV, 11% of their mean size (0.17 eV without RPBE)"}, "clean": {"rev-vdW-DF2": 1.26, "r²SCAN+rVV10": 1.39, "optB88-vdW": 1.31, "RPBE": 1.41}}, "top_above_the_free_molecule_eV": {"covered": {"rev-vdW-DF2": 0.96, "r²SCAN+rVV10": 0.99, "optB88-vdW": 0.97, "RPBE": 2.63, "range": "1.67 eV, 120% of their mean size (0.03 eV without RPBE)", "signs": "agree"}, "clean": {"rev-vdW-DF2": -0.28, "r²SCAN+rVV10": -0.44, "optB88-vdW": -0.4, "RPBE": 1.22}}, "rise_of_the_top_from_the_clean_face_eV": {"rev-vdW-DF2": 1.24, "r²SCAN+rVV10": 1.43, "optB88-vdW": 1.37, "RPBE": 1.41, "range": "0.19 eV, 14% of their mean size (0.19 eV without RPBE)", "signs": "agree"}, "entrance": "PET-MAD pressed the molecule through the layer onto the slab and lifted it off in several ways, and DFT relaxed only the highest point of the lowest one or two, with the height of its centre held and springs that keep its bonds from stretching far, which can raise it. A point whose layer then moved by over 0.8 Å is passed over, so the easiest way in may be lower. It lay 3.2 Å from the slab, and at -0.32 eV against the free molecule in rev-vdW-DF2. So no clear barrier over the gas was seen, but the potential may hide one further in. The layer moved by up to 0.4 Å in that relaxation, so a point further in may lie higher.", "rates": {"about": "By transition-state theory, at kT/h over the highest in free energy of the top and the two sides, with no tunnelling, diffusion or count of equivalent paths. Where two fragments meet, a constant is per site, and is to be multiplied by both coverages. The adsorbate's atoms vibrate harmonically on a rigid slab, with imaginary modes and those under 50 cm⁻¹ raised to that, which understates the entropy of what is loosely bound. They leave out the layer's own vibrations and the entropy of its arrangements. The products apart have no energy here, so no rise to them is counted.", "°C": [200, 300, 400], "forward": {"rev-vdW-DF2_zero_point_change_to_the_top_eV": -0.18, "rev-vdW-DF2_prefactor_over_the_top_at_300_°C_per_s": "3.2e+12", "log10_rate_constant_per_s": {"rev-vdW-DF2": [-1.6, 0.9, 2.7], "r²SCAN+rVV10": [-3.4, -0.6, 1.4], "optB88-vdW": [-2.3, 0.3, 2.2], "RPBE": [-3.1, -0.3, 1.6], "range": [1.8, 1.5, 1.3], "range_without_RPBE": [1.8, 1.5, 1.3]}}, "from_the_gas": {"about": "Of an ideal gas that is trapped at every collision, and then either leaves or takes this step, on 15 sites a nm². It assumes a free way to where the path begins, which may be a ready hole in the layer, so the real chance may be orders of magnitude lower.", "collisions_per_site_and_s_at_10_Pa": [6500.0, 5900.0, 5500.0], "log10_chance_per_collision_if_the_way_in_is_free": {"rev-vdW-DF2": [-13.8, -12.2, -11.0], "r²SCAN+rVV10": [-14.1, -12.4, -11.2], "optB88-vdW": [-13.9, -12.2, -11.1], "RPBE": [-31.6, -26.9, -23.5], "range": [17.8, 14.7, 12.5], "range_without_RPBE": [0.3, 0.2, 0.2]}}}, "in_rev-vdW-DF2": {"apart": {"NiCp(NO)*": "Ni to 1 Si; N to 1 Ni and 1 Si; O to 1 Si", "H*": "H to 1 Ni and 1 Si"}, "along_the_path": {"before": {"eV_against_the_top_on_the_structures_mesh": -1.51, "parting_C6–H7_Å": 1.09, "bonded": "Ni to 1 Ni and 2 Si; N to 1 Si; O to 1 Si"}, "top": {"eV_against_the_top_on_the_structures_mesh": 0.0, "parting_C6–H7_Å": 1.51, "bonded": "Ni to 1 Ni and 2 Si; C to 1 Si; H to 1 Si; N to 1 Si; O to 1 Si"}, "after": {"eV_against_the_top_on_the_structures_mesh": -1.22, "parting_C6–H7_Å": 3.06, "bonded": "Ni to 1 Ni and 2 Si; C to 1 Si; H to 1 Ni and 1 Si; N to 1 Si; O to 1 Si"}}, "at_the_top": {"bonds_to_the_slab_Å": {"Ni1–Si(s)": [2.31, 2.62], "Ni1–Ni(s)": [2.45], "C6–Si(s)": [1.95], "H7–Si(s)": [1.82], "N12–Si(s)": [1.81], "O13–Si(s)": [1.74]}, "own_bonds_Å": {"Ni1–C4": 2.06, "C2–C4": 1.41, "Ni1–C6": 2.11, "C4–C6": 1.47, "C6–C8": 1.46, "C2–C10": 1.42, "C8–C10": 1.4, "Ni1–N12": 1.84, "N12–O13": 1.4}, "bader_charge_e": -2.15, "bader_charges_e": {"Ni1": 0.36, "C2": -0.06, "C4": -0.14, "C6": -0.74, "C8": -0.07, "C10": -0.03, "N12": -0.8, "O13": -0.92}, "work_function_eV": {"the_layer_alone": 4.84, "with_it": 4.45}, "wavenumbers_cm-1": "1333i 41 80 124 139 154 193 212 238 264 374 390 433 529 558 609 649 717 752 810 819 836 844 877 883 956 1042 1051 1090 1137 1164 1270 1321 1392 1428 3117 3130 3140 3154", "to_the_nearest_spectators_Å": ["H5–H(l) 2.04", "O13–H(l) 2.45", "C6–H(l) 2.46"], "structure_Å": "Ni1 0.00 0.00 1.57; C2 -0.26 -1.22 3.80; H3 0.55 -1.45 4.49; C4 -0.41 -1.78 2.51; H5 0.15 -2.63 2.13; C6 -1.66 -1.25 1.94; H7 -2.12 -2.36 1.03; C8 -2.21 -0.36 2.95; H9 -3.10 0.25 2.83; C10 -1.35 -0.35 4.06; H11 -1.48 0.25 4.95; N12 0.60 1.74 1.62; O13 1.97 1.95 1.87; Ni(s) -0.19 0.33 -0.85; Si(s) -1.98 -0.82 0.06; Si(s) 1.61 -0.88 0.16; Si(s) 0.02 2.52 0.09; Si(s) 3.03 2.40 0.58; H(l) -0.11 -4.52 1.42; H(l) 4.20 2.85 1.40; H(l) -3.45 -0.07 0.74"}}, "notes": ["The two faces' tops are bound in unlike ways, so their difference includes a change of path.", "In RPBE the reactant lies above the free molecule at this structure, so barriers and rates from that state mean little there."], "notes_on_the_results": {"doubts": ["The top, with the layer, moves an atom of the slab by about 0.91 Å, so it doesn't simply lie on the face as that was cut."]}, "run_times": ["a search for a fragment's layers with the learned potential PET-MAD (135 atoms): 2,853 s on 16 vCPUs (AMD EPYC).", "anneals by molecular dynamics, and relaxations with a learned potential, and not DFT (117 atoms): 87 s on one shared H100.", "relaxations with a learned potential, and not DFT (117 atoms): 1 s on one shared H100.", "rev-vdW-DF2 relaxation of a slab in our DFT code, 5 runs (117 atoms): 74 to 207 s each on 16 vCPUs (AMD EPYC, Intel Xeon).", "rev-vdW-DF2 single point on a slab in our DFT code, with a search for lower electronic states, 4 runs (117 to 130 atoms): 95 to 509 s each on 16 vCPUs (AMD EPYC, Intel Xeon).", "a search for a fragment's poses with the learned potential PET-MAD (121 atoms): 2,072 s on 16 vCPUs (Intel Xeon).", "a search for a step's saddles with the learned potential PET-MAD, 2 runs (121 to 130 atoms): 2,479 to 2,632 s each on 16 vCPUs (Intel Xeon).", "a search for a fragment's poses among spectators with the learned potential PET-MAD (130 atoms): 1,646 s on 16 vCPUs (Intel Xeon).", "rev-vdW-DF2 search for a saddle and its ends in our DFT code, with the learned potential PET-MAD choosing the steps (130 atoms): 3,569 s on 16 vCPUs (Intel Xeon).", "r²SCAN+rVV10 single point on a slab in our DFT code, with a search for lower electronic states, 2 runs (117 to 130 atoms): 309 to 414 s each on 16 vCPUs (Intel Xeon).", "optB88-vdW single point on a slab in our DFT code, with a search for lower electronic states, 2 runs (117 to 130 atoms): 88 to 90 s each on 16 vCPUs (Intel Xeon).", "RPBE single point on a slab in our DFT code, with a search for lower electronic states, 2 runs (117 to 130 atoms): 85 to 131 s each on 16 vCPUs (Intel Xeon).", "rev-vdW-DF2 force constants of an adsorbate by finite differences in our DFT code, 3 runs (130 atoms): 662 to 2,051 s each on 16 vCPUs (Intel Xeon)."]}